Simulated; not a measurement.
{"formula": "Zr3Sn", "space_group": "Cmcm", "property": "electric field gradients and quadrupole couplings", "method": {"name": "r²SCAN", "program": "dft", "known_error": "In our tests on 74 crystals, 83 quadrupole couplings of various elements lay typically 10% from the measured ones, and within 25% four times in five, though small ones can be far off."}, "notes": ["The gradients are for atoms at rest. Vzz is the tensor's principal value of largest size. A coupling is the size of eQVzz/h, for the isotope's tabulated quadrupole moment Q (Stone, IAEA, INDC(NDS)-0833, 2021). A site's number counts its element's sites in the structure's order.", "Spin–orbit coupling is left out, which can move the gradients at and beside Sn. In our tests it moved some heavy elements' by next to nothing, and Bi's in Bi₂Se₃ by over half."], "caution": "Some of these results are doubtful; see the notes after them.", "structure": {"cell": {"a": 6.71, "b": 10.292, "c": 5.178}, "sites": [["Zr", "4c", 0, 0.1311, 0.25], ["Zr", "8g", 0.2269, 0.4032, 0.25], ["Sn", "4c", 0, 0.6693, 0.25]], "relaxed_in": "r²SCAN", "starting_structure": "a calculated one from the Open Quantum Materials Database"}, "values": {"sites": {"Zr1": {"Vzz_1e21_V_per_m2": -2.59, "asymmetry": 0.93, "Vzz_axis": "along c", "isotope": "91Zr", "quadrupole_coupling_size_MHz": 11.0, "highest_NQR_line_MHz": 2.95}, "Zr2": {"Vzz_1e21_V_per_m2": 5.56, "asymmetry": 0.28, "Vzz_axis": "towards a neighbouring Sn", "isotope": "91Zr", "quadrupole_coupling_size_MHz": 23.7, "highest_NQR_line_MHz": 6.99}, "Sn": {"Vzz_1e21_V_per_m2": -2.26, "asymmetry": 0.58}}}, "ground_state": {"method": "r²SCAN", "program": "dft", "energy_above_hull_meV_per_atom": 25, "magnetic_order": "none"}, "notes_on_the_results": {"notes": ["At Sn, a coarser mesh of k-points may change the gradient by up to a quarter, or by 0.04 × 10²¹ V/m² where it is small.", "Where the asymmetry is near 1, Vzz's sign and axis say little."]}, "run_times": {"this_property": ["r²SCAN single point with electric field gradients, 2 runs (8 atoms): 18 s (2,112 k-points) and 20 s (1,152 k-points) on 16 vCPUs (Intel Xeon)."]}}